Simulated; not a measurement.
{"formula": "Li2PuSnBr8", "space_group": "P-1", "property": "band gap", "method": {"name": "HSE06, without phonons or spin–orbit coupling", "program": "dft", "known_error": "We have no test on such magnets, and in our tests on four magnetic dioxides of actinides HSE06 missed the measured gap by 0.3 eV on average."}, "notes": ["Whether the gap is direct is judged in the zone of the magnetic cell, which is twice as large as the crystal's primitive cell and folds its bands.", "Spin–orbit coupling, which is left out, splits a partly filled f shell, and may change this gap markedly.", "The remaining notes are on the crystal's structure and ground state.", "A partly filled 5f shell has several states in r²SCAN, and a calculation can end in one that is up to 0.1 eV per atom above the lowest, with another gap and another ranking of the magnetic orders.", "r²SCAN puts the filled 5f levels of plutonium too high and the empty ones too low, so the real gap may be much wider than r²SCAN's, as it was by 1.5 to 2 eV in our tests of three dioxides.", "r²SCAN+rVV10 can choose the wrong magnetic order, or give one to a crystal that really has none."], "caution": "The crystal's structure or ground state is in some doubt; see the notes after the results.", "structure": {"cell": {"a": 6.701, "b": 6.872, "c": 8.595, "alpha": 72.61, "beta": 89.65, "gamma": 78.22}, "sites": [["Li", "2i", 0.4564, 0.3518, 0.6766], ["Pu", "1a", 0, 0, 0], ["Sn", "1b", 0, 0, 0.5], ["Br", "2i", 0.0919, 0.2662, 0.6998], ["Br", "2i", 0.1193, 0.2359, 0.178], ["Br", "2i", 0.3808, 0.75, 0.0403], ["Br", "2i", 0.4091, 0.7415, 0.5682]], "relaxed_in": "r²SCAN+rVV10", "starting_structure": "a calculated one from the Alexandria database"}, "values": {"band_gap_eV": 0.91, "gap_type": "direct", "least_direct_gap_eV": 0.91, "band_gap_with_spin_orbit_eV": null}, "ground_state": {"method": "r²SCAN+rVV10", "program": "dft", "energy_above_hull_meV_per_atom": 80, "band_gap_eV": 0.3, "band_gap_with_spin_orbit_eV": 0.33, "magnetic_order": "antiferromagnetic"}, "notes_on_the_results": {"notes": ["HSE06 with spin–orbit coupling isn't set up here for magnets. The change that the coupling makes in r²SCAN+rVV10 would leave a gap of 0.94 eV, but what it does to this partly filled shell there needn't hold in HSE06.", "The remaining notes are on the crystal's structure and ground state.", "The ground state's moments on plutonium are the spins alone, without the orbital moments that spin–orbit coupling brings. The real moments on plutonium, and their order, may be quite different, or they may vanish.", "A run with spin–orbit coupling can settle in several states, so it was started both afresh and from the saved density of a run without the coupling. The start from the density gives the values with the coupling, since it ended 9 meV per Pu atom below the fresh start, which had a gap of 0.27 eV. These starts can't rule out a still lower state. Each run that read the density was on the DFT code, and its time includes a repeat of the run that saved it."]}, "run_times": {"this_property": ["HSE06 single point with band energies, 2 runs (24 atoms, 12 k-points, bands at 6 k-points, spin-polarised): 35 to 41 min each on 32 vCPUs (Intel Xeon).", "PBEsol+U single point, with its SCF unconverged (24 atoms, 6 k-points, spin-polarised): 98 s on 4 vCPUs (Intel Xeon).", "PBEsol+U single point, 2 runs (24 atoms, 6 k-points, spin-polarised): 55 s to 4.8 min each on 4 vCPUs (Intel Xeon).", "PBEsol+U search for the lowest filling of the orbitals (24 atoms, 6 k-points, spin-polarised, light settings): 5.9 min on 4 vCPUs (Intel Xeon).", "Together these used 42 vCPU-hours."]}}